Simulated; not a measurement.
{"formula": "C10H12N2NiO6S2", "space_group": "P-1", "property": "band gap", "method": {"name": "HSE06, without phonons or spin–orbit coupling", "program": "dft", "known_error": "In our tests on 44 magnetic insulators of 3d metals, HSE06 missed the measured gap, mostly an edge of absorption, by 0.7 eV on average, and was usually too wide."}, "notes": ["The least direct gap is taken within one spin.", "Excitations within a partly filled d shell can absorb light far below this gap.", "Coordinates of k are in the reciprocal axes of the conventional cell.", "The remaining notes are on the crystal's structure and ground state.", "r²SCAN+rVV10 can choose the wrong magnetic order, or give one to a crystal that really has none."], "caution": "The crystal's structure or ground state is in some doubt; see the notes after the results.", "values": {"band_gap_eV": 3.8, "gap_type": "indirect", "valence_top_at": "zone-boundary point k = (0, 0.5, −0.5)", "conduction_bottom_at": "zone-boundary point k = (0.5, −0.5, 0.5)", "least_direct_gap_eV": 3.84, "least_direct_gap_at": "zone-boundary point k = (0.5, −0.5, 0.5)"}, "structure": {"cell": {"a": 6.172, "b": 7.17, "c": 7.732, "alpha": 98.83, "beta": 92.27, "gamma": 113.06}, "sites": [["N", "2i", 0.0356, 0.8662, 0.7544], ["H", "2i", 0.2929, 0.3343, 0.6398], ["H", "2i", 0.3128, 0.2063, 0.3224], ["H", "2i", 0.3182, 0.3798, 0.0724], ["H", "2i", 0.3879, 0.9211, 0.8134], ["H", "2i", 0.4389, 0.7995, 0.5007], ["H", "2i", 0.4397, 0.2778, 0.9324], ["Ni", "1a", 0, 0, 0], ["C", "2i", 0.0801, 0.7304, 0.4087], ["C", "2i", 0.1373, 0.2773, 0.544], ["C", "2i", 0.1504, 0.2069, 0.3693], ["C", "2i", 0.2426, 0.8653, 0.709], ["C", "2i", 0.271, 0.7981, 0.5368], ["O", "2i", 0.1905, 0.862, 0.1181], ["O", "2i", 0.3217, 0.248, 0.0168], ["O", "2i", 0.3265, 0.6049, 0.1939], ["S", "2i", 0.1104, 0.6554, 0.1785]], "relaxed_in": "r²SCAN+rVV10", "starting_structure": "a measured one from the Crystallography Open Database"}, "ground_state": {"method": "r²SCAN+rVV10", "program": "dft", "energy_above_hull_meV_per_atom": 250, "band_gap_eV": 2.56, "magnetic_order": "ferromagnetic", "kind_of_order_is_decided_in_this_method": false}, "notes_on_the_results": {"notes": ["Both edges belong to the majority spin.", "The remaining notes are on the crystal's structure and ground state.", "Its volume ends 7% smaller than in the measured structure from which it began. The calculation leaves out thermal and zero-point expansion.", "The magnetic order is undecided, since the lowest states are too close to rank with confidence.", "The gap depends on the order: in r²SCAN+rVV10 and on the same k-points, another state, with opposed spins and no net moment, has a gap that is 0.07 eV wider."]}, "run_times": {"this_property": ["HSE06 single point with band energies (33 atoms, 36 k-points, bands at 8 k-points, spin-polarised): 70 s on 16 vCPUs (AMD EPYC)."]}}